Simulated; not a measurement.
{"material": "amorphous Ge₄₂Sb₂₁Te₃₇", "family": "selector and phase-change alloys", "design": {"base": "Ge", "second": "Te", "second_percent": 37, "third": "Sb", "third_percent": 21, "fourth": null, "fourth_percent": 0}, "nominal_atomic_percent": {"Ge": 42.0, "Sb": 21.0, "Te": 37.0}, "method": "A learned potential (a NEP) cooled 6 melts of about 100 atoms (starting temperature 1200 K) at 0.7 K/ps, under 0.3 GPa, and another, PET-MAD, annealed them. r²SCAN+rVV10 then relaxed each glass's atoms and volume at 0 K. The melts were cooled under a load, which was chosen to bring six trial glasses near their measured densities. So fast a quench leaves more disorder than a real glass has, and the composition may really crystallise or unmix. The cells were relaxed in r²SCAN+rVV10 at one k-point, without spin, first by VASP and then more tightly by our DFT code, which moved a cell's atoms by up to 0.81 Å. The density, the neighbours, the spectrum and HSE06's levels are our DFT code's, of the cells as it left them. The moduli, the formation energy and any dielectric constant are VASP's, of the cells as VASP had left them. A cell counts as relaxed if no force is over 0.15 eV/Å. A learned potential proposes how the ions follow a strain or a field, and directions in which it slides are pinned. That can leave one cell's modulus a fifth too high. The moduli are Voigt's averages, an upper bound. Neighbours are counted within 0.4 Å of the sum of their covalent radii but not across four-membered rings, and their means are over the atoms. The mean bond length averages each kind of bond's median. The formation energy is from the elements' crystals and molecules, whose runs had their own cutoff and k-meshes, with no correction. The electrons' responses are plain r²SCAN's. The spectrum is our DFT code's, of independent electrons on a 2×2×2 mesh, with the empty bands raised by HSE06's shift. Tauc's line is fitted where α is 100,000 to 400,000 per cm. The index is at 1550 nm, from that spectrum alone. The index leaves out the defects' absorption, below the Tauc gap or under 0.25 eV in r²SCAN. A nearly gapless cell's index can be a fifth from the others'. In plain r²SCAN the mean gap of the cells is 0.34 eV at Γ, but 0.09 eV on the spectrum's mesh, so a gap at Γ can overstate a cell's band gap.", "check_against_measurements": {"summary": "Against measurements on chalcogenide films and glasses, this method's mean error, and its root-mean-square error in a change, were: density 3% low and 4% (32 cases, and 1 with no value); Young's modulus 14% low and 20% (32 cases); index 7% high and 11% (18 cases); dielectric constant κ 4% high and 24% (8 cases, and 2 with no value); Tauc gap 22% low and 29% (27 cases). Over amorphous materials of all sorts, they were 1% high and 2% for 50 bond lengths, and 1% high and 13% for 53 coordination numbers. Between like materials the Tauc gap did no better than predicting no change. There were too few cases to judge dielectric constant κ. No formation energy or thermal conductivity was compared. The check didn't have our DFT code's relaxation, spectra and levels, so the errors with those are untested.", "properties": {"density": {"bar": "met", "least_change_taken_as_resolved": "10%"}, "Young's modulus": {"bar": "missed, with an error in a change of 20%, against a bar of 13% and 44% for predicting no change", "least_change_taken_as_resolved": "22%"}, "refractive index": {"bar": "missed, with an error in a change of 11%, against a bar of 3.5% and 22% for predicting no change", "least_change_taken_as_resolved": "13%"}, "mean bond length": {"bar": "missed, with an error in a change of 2.7% among films, against a bar of 2% and 22% for predicting no change", "least_change_taken_as_resolved": "4%"}, "mean coordination number": {"bar": "missed, with an error in a change of 13% (15% among films), against a bar of 10% and 69% for predicting no change", "least_change_taken_as_resolved": "17%"}}, "failed": {"Tauc gap, between like materials": "an error in a change of 29%, against a bar of 9% and 24% for predicting no change"}}, "density_g_per_cm3": {"mean": 5.728, "standard_error": 0.021, "cells": 6}, "youngs_modulus_gpa": null, "refractive_index": {"mean": 5.159, "standard_error": 0.069, "cells": 6}, "tauc_gap_ev": {"mean": 0.237, "standard_error": 0.062, "cells": 6}, "mean_coordination": {"mean": 3.143, "standard_error": 0.017, "cells": 6}, "mean_bond_length_angstrom": {"mean": 2.692, "standard_error": 0.005, "cells": 6}, "formation_energy_ev_per_atom": {"mean": 0.089, "standard_error": 0.002, "cells": 6}, "reuss_lower_bound_on_youngs_modulus_gpa": null, "neighbours": {"Ge": {"Ge": {"number": 1.595, "median_distance_angstrom": 2.507}, "Sb": {"number": 0.647, "median_distance_angstrom": 2.715}, "Te": {"number": 1.56, "median_distance_angstrom": 2.683}}, "Sb": {"Ge": {"number": 1.294, "median_distance_angstrom": 2.715}, "Sb": {"number": 1.0, "median_distance_angstrom": 2.914}, "Te": {"number": 0.952, "median_distance_angstrom": 2.878}}, "Te": {"Ge": {"number": 1.77, "median_distance_angstrom": 2.683}, "Sb": {"number": 0.541, "median_distance_angstrom": 2.878}, "Te": {"number": 0.027, "median_distance_angstrom": 2.921}}}, "spectrum": {"note": "Near and below the gap it includes the defect states that so fast a quench leaves. There one cell's transition can dominate, and so coarse a mesh can exaggerate it.", "photon_energy_ev": [0.2, 0.7, 1.2, 1.7, 2.2, 2.7, 3.2], "epsilon_2": [0.0, 14.704, 16.17, 18.688, 19.94, 20.161, 18.911]}, "each_cells_hse06_gap_between_levels_at_gamma_ev": [0.447, 0.708, 0.484, 0.407, 0.471, 0.476], "hse06_shift_of_the_spectrum_ev": 0.214, "each_cells_refractive_index": [5.232, 5.242, 5.085, 5.396, 4.883, 5.157], "notes_on_the_results": {"why_null": "Values of youngs_modulus_gpa and reuss_lower_bound_on_youngs_modulus_gpa that aren't known to be sound are left out.", "remarks": ["Cell 1 gave no response to a field. As VASP had left it, its gap in r²SCAN is under 0.25 eV, which is too narrow for a finite field.", "Cell 2 gave no response to a field. As VASP had left it, its gap in r²SCAN is under 0.25 eV on the spectrum's finer mesh, which is too narrow for a finite field, and its response is left out.", "Cell 3 gave no response to a field. As VASP had left it, its gap in r²SCAN is under 0.25 eV, which is too narrow for a finite field.", "Cell 4 gave no response to a field. As VASP had left it, its gap in r²SCAN is under 0.25 eV, which is too narrow for a finite field.", "HSE06's highest filled and lowest empty levels at Γ may be a defect's.", "HSE06's shift is how much further apart it puts the six levels on each side of the gap, on average, than r²SCAN does.", "Tauc's line is fitted to the cells' mean r²SCAN spectrum of independent electrons, raised by HSE06's shift, where α is 100,000 to 400,000 cm⁻¹.", "The cells that have a spectrum have a mean density of 5.728 g/cm³.", "These cells' mean spectrum absorbs at the index's wavelength (α is about 100,000 cm⁻¹), so that figure is the real part."]}, "run_times": ["melt and quench on a learned NEP in LAMMPS, and an anneal on PET-MAD-S 1.6, 6 runs (97 to 103 atoms): 875 to 1,400 s each on 4 vCPUs (AMD EPYC).", "r²SCAN+rVV10 relaxation in our DFT code, 6 runs (97 to 103 atoms): 56 to 183 s each on 8 vCPUs (AMD EPYC).", "r²SCAN optical spectrum and HSE06 levels in our DFT code, 6 runs (97 to 103 atoms): 99 to 287 s each on 16 vCPUs (AMD EPYC, Intel Xeon)."]}